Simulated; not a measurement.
{"formula": "Fe5Rh4Ir", "space_group": "P4/mmm", "property": "plasma frequency and Fermi velocity", "method": {"name": "r²SCAN", "program": "The DFT code and BoltzTraP2 26.3.1", "known_error": "In our tests on 28 metals, its plasma frequencies missed the measured ones by 13% in the median and were mostly too high, most of all in the magnets Fe and FeSn, at 1.7 and 2.6 times the measured."}, "notes": ["BoltzTraP2 interpolated the bands from 156 irreducible k-points. The sums over the Fermi surface are at 300 K, without spin–orbit coupling. The plasma frequency is Drude's, unscreened. All electrons are taken to have one mean free path λ, which isn't calculated. Correlations that make electrons heavier are left out.", "These are the figures of the magnetic order that is given, and can change much with that order.", "The remaining notes are on the crystal's structure and ground state.", "r²SCAN puts the magnetic metals Cr, Fe and Co too low in energy beside many of their compounds, so one that has been made can seem unstable, most of all where that element is among its competing phases.", "The magnetic orders were compared without spin–orbit coupling, which is strong on Rh and Ir, and can change which is lowest.", "r²SCAN can give a metal moments that are too large, or that the real one lacks, and can choose the wrong order."], "values": {"plasma_frequency_eV": 5.29, "rms_fermi_velocity_1e5_m_per_s": 4.13, "resistivity_times_mean_free_path_1e-16_ohm_m2": 10.7, "lowest_plasma_frequency_eV": 4.9, "highest_plasma_frequency_eV": 5.48, "resistivity_times_mean_free_path_along_best_axis_1e-16_ohm_m2": 9.68, "resistivity_times_mean_free_path_along_worst_axis_1e-16_ohm_m2": 13.6, "spin_polarisation_of_current_percent": 55}, "structure": {"cell": {"a": 2.994, "c": 14.99}, "sites": [["Fe", "1a", 0, 0, 0], ["Fe", "2g", 0, 0, 0.1995], ["Fe", "2g", 0, 0, 0.3992], ["Rh", "2h", 0.5, 0.5, 0.0998], ["Rh", "2h", 0.5, 0.5, 0.2988], ["Ir", "1d", 0.5, 0.5, 0.5]], "relaxed_in": "r²SCAN", "starting_structure": "a calculated one from the Alexandria database"}, "ground_state": {"method": "r²SCAN", "program": "dft", "energy_above_hull_meV_per_atom": 12, "magnetic_order": "ferromagnetic"}, "notes_on_the_results": {"notes": ["The plasma frequency is 5.48 eV in the ab plane and 4.90 along c, with a root mean square of 5.29.", "The resistivity times λ is 9.68 × 10⁻¹⁶ Ω m² in the ab plane and 13.6 along c, with a harmonic mean of 10.7.", "The mean plasma frequency is 4.66 eV for the majority spin and 2.51 eV for the minority spin, which add in squares. In these sums the two spins have 0.07 and 0.77 states per eV and atom, with root-mean-square velocities of 12.3 and 2.05 × 10⁵ m/s. With one relaxation time, the current's spin polarisation is 55%, in favour of the majority spin."]}, "run_times": {"this_property": ["r²SCAN single point with band energies, 3 runs (10 atoms, 648 k-points, spin-polarised): from 20 s (bands at 156 k-points) to 26 s (bands at 70 k-points) on 16 vCPUs, summing to 67 s.", "BoltzTraP2, band interpolation and Boltzmann transport, 2 runs (10 atoms): 30 s (23 bands, 156 irreducible k-points) and 44 s (24 bands, 70 irreducible k-points) on 4 vCPUs (AMD EPYC).", "Together these used 23 vCPU-minutes."]}}